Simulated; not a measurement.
{"what": "Modifying a surface, as before an etch: added Br, on bare Si(111), with adatoms and rest atoms (2×2)", "coverage": "16 Br atoms in the cell, which is 10.4 per nm², or 4/3 for each (1×1) cell of the unreconstructed face", "series": "The coverage changes, through 2, 4, 6, 8, 12, 16, 18 and 24 in the cell.", "method": "Plane-wave PAW DFT in our DFT code, with a smooth cutoff centred on 570 eV, a Γ-centred 3×3 mesh, a dipole correction, and Gaussian smearing of 0.02 eV, extrapolated to zero. Slabs and gases were relaxed in r²SCAN+rVV10. RPBE, rev-vdW-DF2 and HSE06 are single points on the r²SCAN+rVV10 structures and lattice, and of those only rev-vdW-DF2 has dispersion. The cell keeps the untreated lattice, so a modified layer can be strained. Energies have no zero-point, thermal or spin–orbit terms, and none is a barrier. Each slab's energy had a search for lower electronic states, spin-polarised ones included (a lighter one in HSE06). Each gas is the lowest of a few shapes, in each functional's own lowest spin, which needn't be the measured ground state.", "starting_surface": "H₁₂Si₇₅, over 153.5 Å². The slab was cut from the bulk crystal, with 3 bilayers, adatoms on T4 sites and an H-capped back. The lowest bilayer and its H are held. The (2×2) pattern is a model of the real face's larger 7×7 reconstruction.", "search": "Basin hopping with short anneals, on the learned potentials PET-MAD-XS and PET-MAD-S (1.6), which have no spin, tried 9,903 structures, with the added atoms on the surface, in its bonds and beneath it. From the lowest, 200 more were tried on another learned potential. The lowest structures at a neighbouring coverage (after a further search) and with other added elements were also tried here, first on a learned potential. The surface's own atoms could move, but none was added or lost. A structure didn't count if a molecule had come off, if two like added atoms had bonded, if one lay among the held atoms, or if it stood over 6 Å above the starting top. DFT calculated 20 of them and relaxed 2, with PET-MAD-S choosing the optimiser's steps. The lowest in this cell needn't be the real surface's form, nor one that it can reach.", "known_errors": "This kind's check against measurements passed for structures, and missed for energies and levels. In r²SCAN+rVV10, 25 bond lengths of adatoms on metals, Si and Ge were off by a mean 1.3% (0.03 Å), and the commonest site was right in all 30 layers, though for I on Ni(100) the lowest structure was a rebuilt one, and not the measured overlayer. It overbound H, O, Cl and I on metals by a mean 12% of the bond to the free atom (0.41 eV in 14 cases, against a mark of 8%), and by 28% in the four with a halogen. On those 14, rev-vdW-DF2 erred by 12% and RPBE by 5%. They take the lowest calculated coverage, which can be below the measured one. In r²SCAN+rVV10, eight changes of a work function, ionisation energy or electron affinity were off by a mean 38% (0.51 eV, against a mark of 25%), and 11 of 12 measured signs were right. The largest error was 87% (2.6 eV), for O on diamond, where the search found a rebuilt layer that the real surface needn't have. No binding energy was checked on a semiconductor. Against nine measured enthalpies of reactions among main-group gases, the bare electronic energies were off by a mean 2% (0.16 eV) in r²SCAN+rVV10, 8% in RPBE, 5% in rev-vdW-DF2 and 2% in HSE06. Against four of tungsten's fluorides, which also lack spin–orbit coupling, r²SCAN+rVV10 overbound by a mean 7% (0.9 eV). Removal energies haven't been checked against measurements, and aren't etch rates. They can jump by several eV between coverages, with how well the hole heals. Of about 1,600 whose remaining atoms another calculation also reached, a fifth were over 10% lower with the rest in its lowest known form. RPBE's removal energies can be far below the others'. In one test each on Si, TiN and HfO₂, relaxing the slabs in RPBE at its own volume raised them by 1, 5 and 19% (up to 0.65 eV), which closed under a fifth of that difference. A second search, twice as hard and from another seed, ended over 0.05 eV a cell above or below the first in 3 of 78 plain overlayers, and in 33 of 76 rebuilt layers. Those 33 differed by a median 3% of the mean reaction energy (0.04 eV), and four by over 10%. On the same structures and one k-point, VASP differed from our DFT code by a mean 0.7% in both 173 reaction energies (0.01 eV) and 100 removal energies (0.03 eV). Lower structures can still have been missed. A rebuilt layer's shift of levels depends on the structure that its search ended in, which all the methods share. In 76 such layers a second search moved it by a mean 22% (0.24 eV) in r²SCAN+rVV10, and by up to 2 eV, with a change of sign. It moved 78 plain overlayers' shifts by a mean 4%, and seven of those by 0.05 to 0.5 eV.", "lowest_structure_in_r²SCAN+rVV10": "Back bonds broken in the cell: 10. Added atoms that lie beneath a neighbour: 0. Atoms other than H, N, O, S and halogens that lie over 1.2 Å from the starting places that they best match: 3 Si (up to 5.6 Å; 3 lifted by over 1.5 Å, and at most 3.5). New bonds among the surface's own atoms: 2 Si–Si.", "reaction_energies_eV (negative is downhill)": [{"reaction": "1/2 Br₂(g) → Br(surface)", "mean_from_the_starting_surface": {"r²SCAN+rVV10": -2.05, "RPBE": -1.48, "rev-vdW-DF2": -1.86, "HSE06": -1.83}, "methods_on_its_sign": "they agree", "mean_from_12_to_16_in_the_cell": {"r²SCAN+rVV10": -1.18, "RPBE": -0.64, "rev-vdW-DF2": -1.07, "HSE06": -0.93}}, {"reaction": "Br(g) → Br(surface)", "mean_from_the_starting_surface": {"r²SCAN+rVV10": -3.22, "RPBE": -2.59, "rev-vdW-DF2": -3.11, "HSE06": -2.97}, "methods_on_its_sign": "they agree"}, {"reaction": "HBr(g) → Br(surface) + 1/2 H₂(g)", "mean_from_the_starting_surface": {"r²SCAN+rVV10": -1.53, "RPBE": -1.0, "rev-vdW-DF2": -1.42, "HSE06": -1.28}, "methods_on_its_sign": "they agree"}], "taking_off_an_atom": {"about": "The energy to take one atom of the surface into the gas, alone or with ligands from within 5 Å. PET-MAD-S ranked up to 12 unlike atoms that have enough within that reach, mostly with only their own and the nearest others, and DFT relaxed what the easiest of those left behind. That had no further search, so each value is an upper bound on its reaction's energy in this cell. A lone atom was taken from a modified site. Bonds and moves are net changes, since a like atom can drop into the hole. Only these products were tried.", "from_this_surface": [{"leaves_as": "SiBr₃(g)", "its_unpaired_electrons_in_r²SCAN+rVV10": 1, "energy_eV": {"r²SCAN+rVV10": 1.97, "RPBE": 0.76, "rev-vdW-DF2": 1.97, "HSE06": 1.44}, "methods_on_the_sign": "they agree", "bonds_cut": {"Si–Si": 1}, "its_ligands": "It had 3 of its 3 ligands already.", "atoms_tried": 3, "largest_move_of_the_rest_Å": 2.01}, {"leaves_as": "SiBr₂(g)", "its_unpaired_electrons_in_r²SCAN+rVV10": 0, "energy_eV": {"r²SCAN+rVV10": 1.86, "RPBE": 0.78, "rev-vdW-DF2": 1.54, "HSE06": 1.33}, "methods_on_the_sign": "they agree", "bonds_cut": {"Si–Si": 1, "Si–Br": 1}, "net_bonds_gained_by_the_rest": {"Si–Br": 1}, "its_ligands": "It had 2 of its 2 ligands already.", "atoms_tried": 3, "largest_move_of_the_rest_Å": 2.31}, {"leaves_as": "SiBr₄(g)", "its_unpaired_electrons_in_r²SCAN+rVV10": 0, "energy_eV": {"r²SCAN+rVV10": 0.57, "RPBE": -1.72, "rev-vdW-DF2": 0.44, "HSE06": -0.46}, "methods_on_the_sign": "they disagree, though the two with dispersion agree", "bonds_cut": {"Si–Si": 1, "Si–Br": 1}, "net_bonds_gained_by_the_rest": {"Si–Si": 1}, "its_ligands": "It had 3 of its 4 ligands, and took 1 from other atoms.", "atoms_tried": 3, "largest_move_of_the_rest_Å": 2.53}], "from_the_starting_surface": [{"leaves_as": "Si(g)", "its_unpaired_electrons_in_r²SCAN+rVV10": 2, "energy_eV": {"r²SCAN+rVV10": 5.23, "RPBE": 4.85, "rev-vdW-DF2": 5.2, "HSE06": 5.11}, "methods_on_the_sign": "they agree", "bonds_cut": {"Si–Si": 4}, "atoms_tried": 5, "largest_move_of_the_rest_Å": 0.53}]}, "the_modified_layer": {"about": "All in r²SCAN+rVV10, as means over each group. For the surface's own atoms, two numbers are the values before and after the modification. Bonds are judged by distance. A back bond joins two of the starting surface's atoms, other than H and terminal groups, and counts as broken once it's 25% longer or another atom has gone into it. ICOHP (more negative for a stronger covalent bond, and not a bond energy) and the bond order ICOBI come from our DFT code's own, still provisional projection, and compare only between bonds of the same elements. Bader's charges are left out where their basins are in doubt. Löwdin's depend on the projection, and show only trends.", "added_atoms": [{"atoms": "16 Br, bonded to 1 Si", "height_over_those_Å": 1.76, "Bader_charge_e": -0.67, "Löwdin_charge_e": -0.14, "Br–Si": {"length_Å": 2.224, "ICOHP_eV": -6.31, "ICOBI": 0.92}}], "lowest_and_highest_added_atom_over_the_starting_top_Å": [0.85, 5.14], "mean_distance_to_the_nearest_like_added_atom_Å": {"Br": 3.44}, "the_surface's_atoms": [{"atoms": "10 Si, bonded to 1 Br of the added atoms", "rise_Å": -0.14, "Bader_charge_e": [0.01, 0.58], "change_of_Löwdin_charge_e": 0.31, "back_bonds_an_atom": {"before": 3.7, "kept": 3.0, "broken": 0.7}, "kept_back_bonds": {"to": "Si", "length_Å": [2.385, 2.346], "ICOHP_eV": [-5.17, -5.53], "ICOBI": [0.901, 0.902]}}, {"atoms": "1 lifted Si, bonded to 1 Br of the added atoms", "rise_Å": 1.51, "Bader_charge_e": [0.13, 0.76], "change_of_Löwdin_charge_e": 0.09, "back_bonds_an_atom": {"before": 4.0, "kept": 1.0, "broken": 3.0, "new": {"Si": 2.0}}, "kept_back_bonds": {"to": "Si", "length_Å": [2.47, 2.498], "ICOHP_eV": [-4.29, -4.82], "ICOBI": [0.853, 0.864]}}, {"atoms": "1 lifted Si, bonded to 2 Br of the added atoms", "rise_Å": 1.53, "Bader_charge_e": [0.13, 1.32], "change_of_Löwdin_charge_e": 0.35, "back_bonds_an_atom": {"before": 4.0, "kept": 1.0, "broken": 3.0, "new": {"Si": 1.0}}, "kept_back_bonds": {"to": "Si", "length_Å": [2.47, 2.505], "ICOHP_eV": [-4.29, -4.64], "ICOBI": [0.853, 0.82]}}, {"atoms": "1 lifted Si, bonded to 3 Br of the added atoms", "rise_Å": 3.51, "Bader_charge_e": [0.13, 1.96], "change_of_Löwdin_charge_e": 0.54, "back_bonds_an_atom": {"before": 4.0, "kept": 0.0, "broken": 4.0, "new": {"Si": 1.0}}}], "broken_back_bonds_in_the_cell": 10}, "levels_eV": {"about": "The edges are the highest filled and lowest empty levels on the mesh, from the vacuum over the top face. The whole slab's are often states of its untreated back, so the upper half's take only levels with a third or more of their weight above about the starting slab's middle, and can jump by 1 eV or more as a level crosses that share. They are a thin slab's, which may be surface states, and aren't the bulk's ionisation energy or electron affinity.", "edges": {"r²SCAN+rVV10": {"before": {"whole_slab": [-5.07, -4.35], "upper_half": [-5.07, -4.35]}, "after": {"whole_slab": [-5.86, -4.7], "upper_half": [-5.86, -4.7]}}, "HSE06": {"before": {"whole_slab": [-5.21, -4.15], "upper_half": [-5.21, -4.15]}, "after": {"whole_slab": [-6.17, -4.59], "upper_half": [-6.17, -4.59]}}}, "rise_of_the_vacuum_level_over_the_held_atoms'_potential": {"r²SCAN+rVV10": 0.78, "RPBE": 0.71, "rev-vdW-DF2": 0.76, "HSE06": 0.93}}, "other_structures": {"others_that_r²SCAN+rVV10_relaxed_to_within_0.01_to_0.2_eV_a_cell": 0}, "structure": {"about": "Relaxed in r²SCAN+rVV10, in Cartesian Å, and without its 60 deepest atoms.", "cell": [[13.315, 0.0, 0.0], [-6.657, 11.531, 0.0], [0.0, 0.0, 29.0]], "added": ["Br 7.57 0.06 16.87", "Br 3.41 9.35 15.70", "Br -0.01 8.48 15.54", "Br 4.61 0.50 14.64", "Br 6.49 3.23 14.49", "Br 9.72 1.23 14.23", "Br 2.45 3.80 12.78", "Br 5.43 9.73 12.76", "Br -0.99 5.87 12.74", "Br -4.41 7.80 12.73", "Br 5.58 6.01 12.71", "Br 2.25 7.72 12.70", "Br -0.81 2.18 12.69", "Br -4.63 11.48 12.66", "Br 9.12 4.19 12.62", "Br -1.07 9.56 12.58"], "others": ["Si 1.40 10.17 15.24", "Si 6.10 1.43 13.26", "Si 8.10 0.04 13.24", "Si 5.56 1.87 10.85", "Si 2.12 11.46 10.84", "Si 2.24 3.81 10.55", "Si 5.53 9.61 10.53", "Si -1.10 5.76 10.52", "Si 8.86 7.68 10.51", "Si -1.10 1.93 10.50", "Si 5.54 5.78 10.50", "Si 2.21 7.68 10.48", "Si -4.47 11.51 10.45", "Si 8.89 3.85 10.45", "Si -1.13 9.58 10.36", "Si 7.74 1.86 9.91", "Si 4.34 11.52 9.90", "Si 4.47 3.78 9.87", "Si 4.45 0.04 9.79", "Si 1.12 5.73 9.76", "Si 1.12 9.62 9.74", "Si 4.43 7.69 9.73", "Si 7.74 9.59 9.72", "Si 7.75 5.76 9.72", "Si 1.10 1.92 9.72", "Si -2.21 3.84 9.71", "Si -2.25 7.65 9.71"]}, "run_times": ["r²SCAN+rVV10 relaxation of the starting surface in our DFT code, with other functionals' single points (87 atoms): 509 s on 16 vCPUs (AMD EPYC).", "r²SCAN+rVV10 relaxations of a gas in our DFT code, with other functionals' single points, 8 runs (1 to 5 atoms): 29 to 625 s each on 8 vCPUs (AMD EPYC, Intel Xeon).", "r²SCAN+rVV10 relaxations with the treatment undone, in our DFT code (87 atoms): 248 s on 16 vCPUs (AMD EPYC 9755).", "r²SCAN+rVV10 relaxations of the surfaces that products leave behind, in our DFT code, with other functionals' single points, 2 runs (86 to 99 atoms): 1,273 to 6,622 s each on 16 vCPUs (AMD EPYC, Intel Xeon).", "HSE06 single points in our DFT code, from r²SCAN+rVV10's states, 2 runs (87 to 103 atoms): 68 to 124 s each on one H100.", "basin hopping on the learned potentials PET-MAD-XS and PET-MAD-S (1.6), 3 runs (103 atoms): 2,465 to 2,528 s each on 16 vCPUs (AMD EPYC, Intel Xeon).", "random changes to structures, with no calculation: 7 s on 4 vCPUs (Intel Xeon).", "relaxations with a learned potential, and not DFT, 4 runs (103 atoms): 1 to 25 s each on one shared H100.", "r²SCAN+rVV10 relaxations of a coverage's candidates in our DFT code, with other functionals' single points (103 atoms): 3,175 s on 16 vCPUs (AMD EPYC 9755).", "a look for atoms to remove, on the learned potential PET-MAD-S (1.6): 69 s on 16 vCPUs (AMD EPYC 9755)."]}